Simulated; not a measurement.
{"formula": "Ac4Ir2S", "space_group": "R-3m", "property": "optical response and colour of a metal", "method": {"name": "r²SCAN+rVV10", "program": "dft", "known_error": "In our tests on 21 metals, its reflectance near 633 nm missed the measured one by 4 percentage points in the median, but by 19 to 28 in copper, TiN and AuAl₂, and in an earlier test by 38 in VN."}, "notes": ["The spectrum is that of independent particles, without local fields or spin–orbit coupling. The free electrons' damping isn't calculated, but taken as 0.1 eV. The transitions between bands are smeared by 0.1 eV, and their lifetimes, which would smooth peaks and dips, are left out.", "A reflectance is a flat surface's at normal incidence, and the colour is that of its mirror reflection in daylight. They and ε are means over polarisations. The film is free-standing and has that mean ε, and the sunlight is AM1.5G. The sphere is far smaller than the wavelength, and a value for a range is a mean over photon energy. The dip is the lowest clear local minimum from 390 to 750 nm, and its place is only rough.", "Local fields would change ε most for light polarised perpendicular to its layers."], "caution": "Some of these results are doubtful; see the notes after them.", "values": {"unscreened_plasma_energy_of_free_electrons_eV": null, "polarisation_of_plasmon_and_onset": "none, as they are those of the mean ε", "lowest_plasmon_eV": null, "interband_onset_eV": null, "reflectance_percent": {"450 nm": 38, "550 nm": 27, "633 nm": 47, "650 nm": 49}, "permittivity_at_633_nm": {"ε1": -1.9, "ε2": 11}, "dip_in_reflectance": {"wavelength_nm": 550, "reflectance_percent": 27}, "interband_ε2": {"0.5 eV": 80, "0.75 eV": 43, "1 eV": 24, "1.25 eV": 22, "1.5 eV": 24, "2 eV": 10, "3 eV": 11, "5 eV": 5.0}, "plasmonic_quality_−ε1/ε2_at_633_nm": 0.17, "colour_CIELAB": {"L*": 66, "a*": 14, "b*": -4, "C*": 14}, "sunlight_absorbed_by_an_opaque_piece_percent": 51, "daylight_through_a_10_nm_film_percent": 47, "width_of_hyperbolic_range_eV": 0.0, "absorption_of_a_small_sphere_in_water_um2_per_um3": {"400 to 700 nm": 17, "700 to 1350 nm": 6.3}, "mean_interband_ε2_from_800_to_2500_nm": 35}, "structure": {"cell": {"a": 4.328, "c": 42.174}, "sites": [["Ac", "6c", 0, 0, 0.1235], ["Ac", "6c", 0, 0, 0.2867], ["Ir", "6c", 0, 0, 0.421], ["S", "3a", 0, 0, 0]], "relaxed_in": "r²SCAN+rVV10", "starting_structure": "a calculated one from the Alexandria database"}, "ground_state": {"method": "r²SCAN+rVV10", "program": "dft", "energy_above_hull_meV_per_atom": 0, "magnetic_order": "none"}, "notes_on_the_results": {"notes": ["In this method it is a semimetal, whose few free carriers depend on how the Fermi level is smeared. Their plasma energy comes out about 0.6 eV (0.7 across c and 0.3 along c), which is too rough to count as a value, and the plasmon gets none either.", "Up to 8 eV, the mean ε₂ of the transitions between bands has local peaks of 82 at 0.5 eV, 13 at 3.7 eV and 7.5 at 7.1 eV. It is already over 1 at 0.3 eV, the lowest energy that is looked at, so no onset is given.", "At 633 nm, by axis, ε is −3.2 + 12i across c and 0.69 + 8.6i along c. Depending on the polarisation, it reflects 52% across c and 38% along c, a contrast of 14 points.", "Between 0.5 and 5 eV, a small sphere of it in water absorbs with its most prominent peak at 4.92 eV, where its cross-section for each volume is 82 μm² per μm³ and ε is −1.8 + 5.0i for the polarisation that absorbs most. The sphere's plasmon needs ε₁ near −3.5 and a small ε₂.", "From 0.59 eV to 0.96 eV, ε₁ is negative for one polarisation and positive for another, and that is the widest of several such stretches. But to count as hyperbolic it has to be larger in size than ε₂ in both, and no such range is 0.05 eV wide. Within that stretch it comes nearest at 0.80 eV, where ε is −15 + 33i across c and 22 + 42i along c.", "The remaining notes are on the crystal's structure and ground state.", "The ground state's bands, in r²SCAN+rVV10, touch or overlap only slightly, and that functional can close a real gap."]}, "run_times": {"this_property": ["r²SCAN+rVV10 single point with independent-particle optics (7 atoms, 256 k-points, 120 empty bands, k·p interpolation between the k-points): 61 min on 16 vCPUs (Intel Xeon)."]}}